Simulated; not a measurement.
{"formula": "MgCu5Al2", "space_group": "I4_1/amd", "property": "electric field gradients and quadrupole couplings", "method": {"name": "r²SCAN", "program": "dft", "known_error": "In our tests on 74 crystals, 83 quadrupole couplings of various elements lay typically 10% from the measured ones, and within 25% four times in five, though small ones can be far off."}, "notes": ["The gradients are for atoms at rest. Vzz is the tensor's principal value of largest size. A coupling is the size of eQVzz/h, for the isotope's tabulated quadrupole moment Q (Stone, IAEA, INDC(NDS)-0833, 2021). A site's number counts its element's sites in the structure's order."], "caution": "Some of these results are doubtful; see the notes after them.", "structure": {"origin_choice": 2, "cell": {"a": 5.887, "c": 11.955}, "sites": [["Mg", "4a", 0, 0.75, 0.125], ["Cu", "4b", 0, 0.25, 0.375], ["Cu", "16f", 0.2661, 0, 0], ["Al", "8e", 0, 0.25, 0.1201]], "relaxed_in": "r²SCAN", "starting_structure": "a calculated one from the Open Quantum Materials Database"}, "values": {"sites": {"Mg": {"Vzz_1e21_V_per_m2": 0.05, "asymmetry": 0.0, "isotope": "25Mg", "quadrupole_coupling_size_MHz": 0.254, "highest_NQR_line_MHz": 0.076}, "Cu1": {"Vzz_1e21_V_per_m2": -0.24, "asymmetry": 0.0, "Vzz_axis": "along c", "isotope": "63Cu", "quadrupole_coupling_size_MHz": 1.3, "highest_NQR_line_MHz": 0.648}, "Cu2": {"Vzz_1e21_V_per_m2": 1.54, "asymmetry": 0.86, "Vzz_axis": "at 87° to its shortest bond (to Cu)", "isotope": "63Cu", "quadrupole_coupling_size_MHz": 8.19, "highest_NQR_line_MHz": 4.57}, "Al": {"Vzz_1e21_V_per_m2": -0.28, "asymmetry": 0.75, "isotope": "27Al", "quadrupole_coupling_size_MHz": 0.984, "highest_NQR_line_MHz": 0.272}}}, "ground_state": {"method": "r²SCAN", "program": "dft", "energy_above_hull_meV_per_atom": 59, "magnetic_order": "none"}, "notes_on_the_results": {"notes": ["At Cu1, a coarser mesh of k-points changes the gradient by 19%.", "By Löwdin's projections, Cu1's d orbitals hold 9.77 electrons, and dxy + dx²−y² − (dxz + dyz)/2 − dz² is 0.00, with z along the axis of Vzz; Cu2's d orbitals hold 9.77 electrons, and dxy + dx²−y² − (dxz + dyz)/2 − dz² is 0.00, with z along the axis of Vzz. These counts move charge from anions to cations, so they compare only between sites with like neighbours, and to about 0.03 electron. A positive imbalance makes Vzz more positive, but uneven p orbitals, which aren't counted, often outweigh it.", "At Mg and Al, a coarser mesh of k-points may change the gradient by up to a quarter, or by 0.04 × 10²¹ V/m² where it is small.", "Where the asymmetry is near 1, Vzz's sign and axis say little."]}, "run_times": {"this_property": ["r²SCAN single point with electric field gradients (16 atoms, 972 k-points): 19 s on 16 vCPUs (Intel Xeon).", "r²SCAN single point with electric field gradients (16 atoms, 432 k-points): 28 s on 4 vCPUs (Intel Xeon).", "r²SCAN single point (16 atoms, 432 k-points): 3.1 min on 4 vCPUs (Intel Xeon).", "Together these used 19 vCPU-minutes."]}}